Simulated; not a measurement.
{"property": "capture of carriers at a defect's level", "host": "Hf₀.₅Zr₀.₅O₂ in hafnia's polar orthorhombic form, with Hf and Zr in alternate (001) planes", "formula": "HfZrO4", "space_group": "Pc", "defect": "C on a site of O next to Y on a site of Hf", "symbol": "C_O–Y_Hf", "level": "(+3/+2)", "lies_on": "site 4 of O's 4 kinds (2 Hf and 2 Zr at a mean 2.19 Å in the crystal)", "method": "Every value is calculated by DFT, and not measured, in our plane-wave PAW DFT code. Each is under its method's name: the screened hybrid HSE06; DD-r²SCAN, which is r²SCAN with a share of 1/ε∞ = 0.205 of unscreened exact exchange; the middle-range hybrid HISS; or plain r²SCAN, whose gap is too narrow. The cell has 144 sites, on r²SCAN's lattice, with one mean-value k-point and smooth cutoffs centred on 510 eV (HSE06 and HISS) and 540 eV (DD-r²SCAN and r²SCAN). Each charge's start came from a search of many sites, shapes and spins in r²SCAN and HSE06, on an earlier build. HSE06 relaxed those starts. To find two states that a downhill path joins, one charge's structure is then given the other charge and relaxed. Each method relaxed both states at those spins, and followed each along the line through the minima, with closed shells kept unpolarised. Lower electronic states were searched for at both minima's structures, and not at the other points. The points take a looser SCF tolerance than the default, which moved a test's energy by under 0.2 meV. Where the carrier leaves its orbital on the defect, the difference of the two curves is extended as a straight line. Levels have Kumagai and Oba's correction (Phys. Rev. B 89, 195205), and count from that method's own band edges. The ions beyond the cell are added, as a second vibration that a point charge displaces, to the relaxation energies, Huang–Rhys factors, light, barriers and cross-sections. Cross-sections follow Alkauskas, Yan and Van de Walle (Phys. Rev. B 90, 075202), on each method's anharmonic curves. All take HSE06's electron–phonon coupling with the bands within 26 meV of the edge, uncorrected for the cell's charge, and a point charge's Sommerfeld factor at HSE06's harmonic mean mass. That analysis is by our own code. There is no spin–orbit coupling, dispersion term, vibrational entropy or narrowing of the gap by vibrations.", "lab_check": {"result": "This kind missed most of the marks that were set before it was compared with measurements. Only its levels passed. The figures are HSE06's, mostly for Si, Ge and GaN, and no gate oxide or silicon nitride was checked.", "levels": "Passed in HSE06 and DD-r²SCAN, and missed in the other two. 55 of 57 were found, and missed by 0.13 eV on average (10% of the gap), and by up to 0.67. DD-r²SCAN's missed by 0.13, HISS's by 0.18 and r²SCAN's by 0.28. Differences within a host missed by 0.14 eV, which is 90% of their mean size, though those over 0.2 eV had the right sign in 93% of pairs. The only three in oxides (Ga₂O₃ and ZnO) were all about 0.4 eV too shallow (34 to 71% of their depth). HSE06's gaps of GaN and AlN are 8% too narrow, and the other hybrids' 5 to 16% too wide. Oxides' gaps may be further off.", "relaxation_energies": "Missed. 20 were too large by 0.17 eV on average (53% of the measured mean), as an offset and not a factor, and the other hybrids' were larger still. In GaN about 0.07 eV of that comes from how the measured ones are defined. Changes within a host were good to 28%, and those over 0.1 eV had the right sign in 96% of pairs. Ten phonon energies were 37% too low, largely as they leave out the ions beyond the cell.", "light": "Missed. All 16 energies were too low, by 0.45 eV on average (17%; DD-r²SCAN's missed by 12% and HISS's by 11%) and by up to 1.3 in ZnO, though changes over 0.2 eV within a host all had the right sign. Ten widths in GaN were within 11% on average, but their order was unreliable.", "cross_sections": "Missed badly. 30 of 44 got a value. The 16 that release under three times their relaxation energy were off by a median factor of 10, and by up to 10⁵. The other 14 were off by a median factor of about 6,000, and by up to 10¹⁰ or more, nearly all too low, as were all 7 at attractive centres.", "barriers": "Missed. The cross-sections' own had a value for only 11, which missed by 0.02 eV on average, or as much as their size. Of the 16 classical barriers on the curves, 8 were under 0.1 eV, and the rest were 0.12 to 2.3 eV. So a high barrier or a small cross-section here doesn't show that the real capture is slow."}, "known_error": "A random sample, of 69 levels of 25 defects, was repeated in HSE06 in a cell about twice as large, at one k-point. In gaps over 2 eV the levels moved by 0.3% of the gap on average, the relaxation energies by 1.5% of their mean and the barriers by 5% of theirs. In narrower gaps those were 1.3%, 7% and 27%, the last mostly in a few cases. Cross-sections typically moved under twofold, but at worst by over 10⁵ (in Ge). By the later, fuller set of those repeats, about one in nine distances between the minima, and one in seven Huang–Rhys factors, moved by 10% or more. Searching 26 crossings in all coordinates changed their barriers by about 20% of their mean, and lowered 5 by over 0.1 eV. In a small cell, VASP's HSE06 repeated 172 sums of the two relaxation energies to 0.3% of their mean in the wider gaps, and to 0.5% in the narrower. In one more it ended in another electronic state, and was 55% higher. A barrier that rests on an extended curve is rough. Searching 61 defects again, with three times the random moves, found a lower state at 7 of their 183 stable charges (4%).", "definitions": "Q is the mass-weighted distance along the straight line from the higher charge's minimum (x = 0) to the lower's (x = 1). A charge's relaxation energy is its energy at the other's structure above its own minimum. Its phonon energy is from the cell's curvature along Q about that minimum, and its Huang–Rhys factor counts the phonons in its relaxation. A barrier on the curves is the least classical energy at which the two states meet, with the carrier at its band's edge. Tunnelling or a crossing off the line can make a real activation energy far lower, and a repulsive centre's field adds to it. Marcus's is (released − λ)²/4λ, for the mean relaxation energy λ, where the two are within twofold. A capture is inverted if it releases more than the final charge's relaxation energy. Light's energies are vertical ones, between the level and that band's edge. They're given where they lie in the gap and both charges keep the carrier on the defect, and don't show that it glows. A width is at half height, for a Gaussian. It takes one vibration along the line for all those in the cell, and so is narrower than they would give wherever soft and stiff ones both take part. A cross-section is for direct capture by many phonons alone, into one final structure, and is the coefficient over √(3kT/m), with the density-of-states mass. It leaves out capture through excited or hydrogen-like states, other vibrations, Auger capture and light, so a real one can be far larger. The carrier is taken to be in its band, though many oxides trap holes by themselves. A host's atom between the sites, with an empty site beside it, has sometimes just swung aside by about 1 Å, with its bonds whole. A small v is a vacancy.", "notes_with_values_in_HSE06_unless_they_name_another_method": ["In this host HSE06 traps a hole with no defect, about 0.35 eV from its band's edge. So a defect binds one only by as much as its level is deeper than that.", "Some of these results are doubtful; see the notes after them."], "band_gap_eV": {"HSE06": 5.62, "DD-r²SCAN": 6.33, "HISS": 6.49, "r²SCAN": 4.47}, "level_above_valence_band_eV": {"HSE06": 2.62, "DD-r²SCAN": 2.88, "HISS": 3.14, "r²SCAN": 1.76}, "distance_between_the_minima_u½Å": {"HSE06": 3.11, "DD-r²SCAN": 3.06, "HISS": 3.18, "r²SCAN": 2.91}, "longest_move_of_an_atom_Å": {"HSE06": 0.21, "DD-r²SCAN": 0.21, "HISS": 0.22, "r²SCAN": 0.19}, "part_of_each_relaxation_energy_from_ions_beyond_the_cell_eV": 0.29, "states": [{"charge": 3, "net_spin_μB": 0, "structure_in_HSE06": "One C lies between the sites, with 2 O at 1.29 to 1.30 Å, 1 Hf at 2.25 Å and 2 Zr at 2.65 to 2.72 Å. One Y lies on a 7-fold site of Hf, with 7 O at 2.09 to 2.96 Å. A 4-fold site of O is empty, 1.71 Å from the C and 2.35 Å from the Y. Those two atoms are 3.89 Å apart. Of the host's other atoms, these have drawn together: Zr–O from 3.23 to 2.43 Å.", "relaxation_energy_eV": {"HSE06": 1.44, "DD-r²SCAN": 1.5, "HISS": 1.6, "r²SCAN": 1.3}, "phonon_energy_meV": {"HSE06": 30, "DD-r²SCAN": 32, "HISS": 32, "r²SCAN": 31}, "Huang_Rhys_factor": {"HSE06": 42.0, "DD-r²SCAN": 42.0, "HISS": 45.0, "r²SCAN": 36.0}}, {"charge": 2, "net_spin_μB": 1, "structure_in_HSE06": "One C lies between the sites, with 2 O at 1.38 Å, 1 Hf at 2.27 Å and 2 Zr at 2.33 to 2.74 Å. One Y lies on a 7-fold site of Hf, with 7 O at 2.10 to 2.96 Å. A 4-fold site of O is empty, 1.56 Å from the C and 2.33 Å from the Y. Those two atoms are 3.72 Å apart. Of the host's other atoms, these have drawn together: Zr–O from 3.23 to 2.43 Å.", "relaxation_energy_eV": {"HSE06": 1.49, "DD-r²SCAN": 1.54, "HISS": 1.65, "r²SCAN": 1.36}, "phonon_energy_meV": {"HSE06": 36, "DD-r²SCAN": 37, "HISS": 38, "r²SCAN": 36}, "Huang_Rhys_factor": {"HSE06": 37.0, "DD-r²SCAN": 37.0, "HISS": 40.0, "r²SCAN": 34.0}}], "electron_capture": {"reaction": "C_O–Y_Hf(+3) + e⁻ → C_O–Y_Hf(+2)", "centre": "attractive", "energy_released_eV": {"HSE06": 3.0, "DD-r²SCAN": 3.45, "HISS": 3.35, "r²SCAN": 2.7}, "barrier_rests_on_an_extended_curve_in": "HSE06, DD-r²SCAN, HISS and r²SCAN", "Marcus's_barrier_eV": {"HSE06": 0.4, "DD-r²SCAN": 0.62, "HISS": 0.46, "r²SCAN": 0.36}, "emitted_light_eV": {"HSE06": 1.52, "DD-r²SCAN": 1.91, "HISS": 1.7, "r²SCAN": 1.35}, "its_width_at_0_K_eV": {"HSE06": 0.55, "DD-r²SCAN": 0.57, "HISS": 0.58, "r²SCAN": 0.54}, "absorbed_light_that_frees_the_carrier_eV": {"HSE06": 4.45, "DD-r²SCAN": 4.95, "HISS": 4.95, "r²SCAN": 4.0}, "doubts_on_the_cross_section": "With the coupling at C_O–Y_Hf(+3) instead, HSE06 gives 6.1e-20 cm². An attractive centre often captures much faster through its hydrogen-like states.", "direct_multiphonon_cross_section_at_300_K_cm²": {"HSE06": 3.2e-18, "DD-r²SCAN": 1.1e-20, "HISS": 5.8e-19, "r²SCAN": 3e-17}, "its_range_among_the_hybrids_in_decades": 2.5, "in_HSE06": {"coupling_eV_per_u½Å": 0.037, "coupling_taken_at": "C_O–Y_Hf(+2)", "Sommerfeld_factor_at_300_K": 28.0, "coefficient_at_300_K_cm³_per_s": 2.8e-11, "cross_section_cm²": {"150 K": 7.1e-19, "450 K": 1.8e-17}, "its_activation_energy_near_300_K_eV": 0.09}}, "hole_capture": {"reaction": "C_O–Y_Hf(+2) + h⁺ → C_O–Y_Hf(+3)", "centre": "repulsive", "energy_released_eV": {"HSE06": 2.62, "DD-r²SCAN": 2.88, "HISS": 3.14, "r²SCAN": 1.76}, "barrier_on_the_curves_eV": {"r²SCAN": 0.05}, "Marcus's_barrier_eV": {"HSE06": 0.23, "DD-r²SCAN": 0.31, "HISS": 0.35, "r²SCAN": 0.04}, "emitted_light_eV": {"HSE06": 1.17, "DD-r²SCAN": 1.38, "HISS": 1.54, "r²SCAN": 0.46}, "its_width_at_0_K_eV": {"HSE06": 0.57, "DD-r²SCAN": 0.58, "HISS": 0.6}, "absorbed_light_that_frees_the_carrier_eV": {"HSE06": 4.1, "DD-r²SCAN": 4.42, "HISS": 4.79, "r²SCAN": 3.12}, "doubts_on_the_cross_section": "With the coupling at C_O–Y_Hf(+2) instead, HSE06 gives 1.1e-21 cm².", "direct_multiphonon_cross_section_at_300_K_cm²": {"HSE06": 6.2e-20, "DD-r²SCAN": 6.5e-21, "HISS": 1.6e-21, "r²SCAN": 1.8e-17}, "its_range_among_the_hybrids_in_decades": 1.6, "in_HSE06": {"coupling_eV_per_u½Å": 0.071, "coupling_taken_at": "C_O–Y_Hf(+3)", "Sommerfeld_factor_at_300_K": 0.00048, "coefficient_at_300_K_cm³_per_s": 4.6e-13, "cross_section_cm²": {"150 K": 1.5e-21, "450 K": 6.4e-19}, "its_activation_energy_near_300_K_eV": 0.15}}, "agreement_between_methods": {"the_level_lies": {"in the gap's lower half": "HSE06, DD-r²SCAN, HISS and r²SCAN"}, "the_lower_barrier_on_the_curves_is": {"the hole's": "HSE06, DD-r²SCAN, HISS and r²SCAN"}, "the_electron's_capture_is": {"inverted": "HSE06, DD-r²SCAN, HISS and r²SCAN"}, "the_hole's_capture_is": {"inverted": "HSE06, DD-r²SCAN, HISS and r²SCAN"}, "range_of_λ_among_the_hybrids_as_percent_of_its_mean": 10}, "atoms_in_HSE06": {"orbital_that_takes_the_carrier": "By Löwdin's projections at x = 0.5 and one k-point, which can make like atoms differ, it has 43% on C1 (mostly p), 12% on Zr1 (mostly d), 10% on O1 (mostly p), 8% on O2 (mostly p) and 7% on Hf1 (mostly d), and 2% on the half of the atoms that is furthest from the defect.", "bonds_and_near_distances_that_change_most_Å_from_+3_to_+2": ["Zr1–C1 2.648 → 2.327", "Hf2–O2 2.459 → 2.262", "Hf1–O1 2.443 → 2.298", "Hf3–O9 2.256 → 2.133", "O1–C1 1.288 → 1.381", "O2–C1 1.298 → 1.378"], "columns": "atom | place at x = 0, in Å from the defect's middle | move to x = 1, in Å | moments at x = 0 and 1, in μB | Bader charges likewise", "nearest_atoms": ["C1 | 0.71 1.59 0.59 | -0.15 -0.13 0.07 | 0.00 0.43 | 1.14 0.54", "Y1 | -1.02 -1.55 -0.91 | 0.01 0.02 0.00 | 0.00 0.00 | 2.27 2.27", "O1 | 1.89 2.00 0.93 | -0.05 -0.08 -0.03 | 0.00 0.10 | -1.31 -1.29", "O2 | -0.23 2.43 0.91 | -0.08 0.10 -0.13 | 0.00 0.10 | -1.35 -1.31", "O3 | -1.91 -3.22 -1.78 | 0.00 0.01 0.00 | 0.00 0.00 | -1.37 -1.37", "O4 | -2.35 -0.35 0.42 | 0.04 0.03 0.01 | 0.00 0.00 | -1.39 -1.39", "O5 | 0.84 -2.50 -1.75 | 0.00 0.00 0.00 | 0.00 0.00 | -1.37 -1.37", "O6 | -0.26 -2.33 1.06 | 0.00 0.00 0.00 | 0.00 0.00 | -1.39 -1.39", "Hf1 | 1.81 0.88 -1.24 | -0.03 0.06 0.06 | 0.00 0.11 | 2.67 2.67", "O7 | 0.19 -0.03 -2.15 | 0.00 0.02 0.01 | 0.00 0.01 | -1.40 -1.41", "O8 | -2.60 -0.36 -2.22 | 0.00 0.00 0.01 | 0.00 0.00 | -1.38 -1.38", "O9 | 0.12 -0.07 2.70 | -0.01 -0.08 0.15 | 0.00 0.03 | -1.40 -1.39", "O10 | 0.81 2.65 -1.67 | 0.00 0.03 -0.05 | 0.00 0.01 | -1.36 -1.36", "O11 | 2.83 -0.30 0.26 | 0.01 -0.03 0.01 | 0.00 0.00 | -1.40 -1.40", "Zr1 | -1.53 0.89 1.81 | 0.13 0.03 -0.02 | 0.00 0.11 | 2.70 2.65", "Hf2 | -0.97 3.71 -1.05 | 0.02 0.00 0.01 | 0.00 0.02 | 2.78 2.78", "Hf3 | -0.98 -1.40 4.16 | 0.00 -0.01 0.03 | 0.00 0.01 | 2.79 2.79"]}, "curves_in_HSE06": {"columns": "x | Q in u½Å | the cell's energy in eV above its own minimum, of C_O–Y_Hf(+3) | of C_O–Y_Hf(+2). Brackets mark a point that the curve leaves out, as one charge's electrons are changing their state there or before it, and a dash one that wasn't obtained.", "points": ["-1.56 | -4.86 | 2.611 | –", "-1.15 | -3.59 | 1.408 | –", "-0.76 | -2.35 | 0.599 | (2.876)", "-0.36 | -1.11 | 0.135 | 1.980", "0.00 | 0.00 | 0.000 | 1.200", "0.25 | 0.78 | 0.068 | 0.722", "0.50 | 1.56 | 0.277 | 0.341", "0.75 | 2.33 | 0.636 | 0.090", "1.00 | 3.11 | 1.157 | 0.000", "1.32 | 4.10 | 2.066 | 0.162", "1.60 | 4.99 | 3.142 | 0.621", "1.89 | 5.87 | 4.449 | 1.422", "2.17 | 6.75 | (5.986) | 2.625"]}, "host_crystal": {"primitive_cell_Å": ["0.0000 5.0511 0.0000", "-0.0077 0.0000 5.0781", "5.2654 0.0000 -0.0080"], "supercell_matrix": [[-2, 1, -1], [1, -2, -1], [-1, -2, 1]], "nearest_image_Å": 12.5, "means_over_directions_in_r²SCAN": {"optical_permittivity": 4.88, "static_permittivity": 23.6, "mean_longitudinal_optical_phonon_meV": 83}, "masses_of_one_band_and_valley_in_HSE06": {"electron": {"density_of_states": 1.8, "harmonic_mean": 1.8}, "hole": {"density_of_states": 2.5, "harmonic_mean": 1.7}}}, "notes_on_the_results": {"notes_with_values_in_HSE06_unless_they_name_another_method": ["This C_O–Y_Hf(+3) lies 0.41 eV above the lowest that was found at that charge, which lies on site 3 of O's 4 kinds (2 Hf and 2 Zr at a mean 2.19 Å in the crystal). The level between the two charges' lowest states, which needs a change of site, is at 3.02 eV from the valence band's edge.", "In C_O–Y_Hf(+3), C has left its site.", "In C_O–Y_Hf(+2), C has left its site.", "C_O–Y_Hf(+2) is never the lowest charge (a negative U), by at least 0.04 eV: +3 and +1 are equal at 2.98 eV from the valence band's edge, though their lowest states and its own aren't all on one kind of site."]}, "run_times": ["HSE06 relaxation and search for lower electronic states in our DFT code, 4 runs (144 atoms): 29 to 43 s each on one H100.", "HSE06 in our DFT code: both charges' relaxations, the points of both curves, and the searches for lower electronic states (144 atoms): 226 s on one H100.", "HSE06 relaxation of the perfect supercell, and band edges in the primitive cell, in our DFT code (144 atoms): 24 s on one H200.", "HSE06 electron–phonon couplings with the band edges in our DFT code (144 atoms): 147 s on one H100.", "DD-r²SCAN in our DFT code: both charges' relaxations, the points of both curves, and the searches for lower electronic states (144 atoms): 236 s on one H100.", "DD-r²SCAN relaxation of the perfect supercell, and band edges in the primitive cell, in our DFT code (144 atoms): 24 s on one H200.", "HISS in our DFT code: both charges' relaxations, the points of both curves, and the searches for lower electronic states (144 atoms): 330 s on one H100.", "HISS relaxation of the perfect supercell, and band edges in the primitive cell, in our DFT code (144 atoms): 34 s on one H200.", "r²SCAN in our DFT code: both charges' relaxations, the points of both curves, and the searches for lower electronic states (144 atoms): 1,006 s on 32 vCPUs (Intel Xeon 6975P-C).", "r²SCAN relaxation of the perfect supercell, and band edges in the primitive cell, in our DFT code (144 atoms): 17 s on 32 vCPUs (AMD EPYC)."]}